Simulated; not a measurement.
{"material": "amorphous Si₆₀N₂₁B₁₁H₈ at 2.279 g/cm³", "nominal_atomic_percent": {"B": 11.0, "H": 8.0, "N": 21.0, "Si": 60.0}, "how_its_cells_were_made": "Learned potentials (NEPs) cooled 6 melts of about 106 atoms (starting temperature 2900 to 3400 K) at 6.4 to 7.4 K/ps, at the stated density. Of several coolings of each, the amorphous one of lowest energy was annealed by the learned potential PET-MAD. The amorphous ones were 5 from NEP89 and 1 from the NEP fitted to PBEsol. VASP, in r²SCAN+rVV10 without spin, then relaxed each glass's atoms at 0 K. Springs hindered gas molecules from forming while it was hot. The density is an input. So fast a quench leaves far more dangling bonds than a real film has, and the composition may really crystallise or unmix.", "caution": "Some of these results are doubtful; see the notes after them.", "cell": "Number 5 of 6. One cell's values scatter about the glass's.", "atoms_in_the_cell": {"B": 12, "H": 8, "N": 22, "Si": 63}, "structure": {"method": "A learned potential's quench, last relaxed in r²SCAN+rVV10 by our DFT code.", "cubic_cell_side_angstrom": 11.73, "positions_angstrom": {"B": [[5.63, 11.22, 7.8], [8.01, 11.44, 7.16], [10.75, 6.07, 9.92], [6.34, 1.54, 6.45], [8.9, 7.68, 9.15], [11.49, 7.66, 6.16], [5.37, 3.5, 9.15], [10.48, 11.6, 6.62], [9.65, 9.77, 8.03], [7.22, 9.42, 8.49], [3.79, 2.8, 9.08], [2.3, 0.12, 10.99]], "H": [[6.12, 2.64, 8.76], [6.92, 11.33, 10.39], [7.89, 1.9, 8.8], [10.39, 7.36, 1.03], [2.48, 5.21, 4.28], [10.42, 7.65, 6.7], [7.93, 8.22, 5.96], [2.77, 6.34, 6.97]], "N": [[8.28, 10.22, 7.89], [9.98, 3.04, 6.01], [11.48, 0.82, 6.16], [0.89, 8.19, 6.83], [11.54, 7.14, 4.83], [2.64, 7.72, 4.69], [3.63, 8.79, 7.27], [2.26, 1.71, 6.78], [5.87, 9.95, 8.42], [10.71, 9.68, 11.38], [1.76, 10.74, 6.76], [11.57, 7.13, 10.46], [4.98, 2.03, 6.35], [7.51, 8.1, 9.05], [9.94, 8.68, 8.92], [6.67, 0.28, 7.15], [10.77, 10.38, 7.33], [4.22, 11.59, 7.73], [9.11, 0.32, 6.45], [0.91, 9.59, 9.28], [7.36, 2.31, 5.79], [9.4, 6.29, 9.38]], "Si": [[0.45, 0.98, 11.0], [1.93, 8.97, 0.6], [8.27, 4.86, 1.36], [4.09, 8.7, 1.43], [8.79, 2.87, 9.47], [4.32, 2.38, 1.14], [3.45, 1.65, 10.59], [5.93, 6.79, 4.09], [2.42, 3.85, 4.87], [5.84, 7.6, 0.26], [8.0, 3.01, 11.67], [4.44, 8.94, 8.86], [9.2, 1.6, 3.07], [5.03, 10.9, 1.38], [7.0, 11.14, 0.13], [10.97, 2.14, 9.25], [10.61, 11.3, 0.35], [11.04, 2.91, 2.47], [2.39, 9.97, 10.23], [3.05, 0.39, 1.12], [4.27, 4.86, 0.6], [3.45, 10.43, 6.7], [0.65, 9.74, 7.59], [1.14, 7.59, 3.76], [5.55, 5.26, 5.91], [1.48, 2.44, 3.28], [7.36, 4.02, 5.24], [7.98, 9.82, 3.17], [2.53, 7.7, 6.46], [6.03, 11.51, 3.42], [7.67, 3.39, 3.03], [5.72, 3.29, 11.1], [4.08, 8.34, 3.82], [3.8, 1.54, 7.52], [5.65, 2.19, 3.14], [5.97, 7.27, 9.57], [1.23, 6.86, 11.55], [10.0, 6.31, 4.51], [7.59, 9.02, 0.92], [8.58, 5.0, 8.44], [9.88, 8.76, 0.89], [4.14, 10.63, 4.47], [2.24, 4.17, 9.2], [11.72, 4.2, 10.03], [4.62, 3.2, 5.11], [8.63, 0.91, 0.86], [8.04, 7.83, 4.52], [1.4, 0.46, 5.95], [1.63, 3.4, 6.96], [2.09, 11.73, 3.63], [2.19, 3.93, 1.56], [10.39, 5.16, 2.5], [8.95, 1.73, 5.46], [9.34, 4.69, 6.18], [11.28, 2.39, 6.93], [3.18, 6.0, 10.48], [10.3, 10.34, 2.54], [11.28, 8.8, 10.01], [6.11, 5.88, 1.81], [0.85, 5.95, 1.95], [0.87, 9.79, 2.72], [6.14, 5.2, 8.37], [0.37, 3.08, 0.32]]}}, "density": {"method": "It's an input.", "g_per_cm3": 2.28}, "pressure": {"method": "The static pressure at that density, in r²SCAN+rVV10 by our DFT code.", "known_error": "It was within 1.5 GPa of VASP's in 19 films. It depends on the quench, and isn't a prediction of a deposited film's stress.", "gpa": -1.4}, "thermal_conductivity": {"method": "Calculated by the harmonic theory of Allen and Feldman, in r²SCAN+rVV10 without spin, by our plane-wave PAW DFT code. That relaxed the cell's atoms again at its volume, to 0.003 eV/Å, and found its force constants by perturbation theory, at 500 eV and the k-point (¼, ¼, ¼). They were interpolated to 4×4×4 wavevectors. The long-ranged forces of the Born charges are left out in this cell, where the filled and empty levels at that k-point, which may be a defect's, lie within 0.5 eV, and the levels there are smeared by 0.05 eV. A mode's diffusivity sums its couplings to the others by the heat flux, and we gave that sum's delta function a Gaussian's standard deviation of 1.3 meV, which is four spacings of the lower half of the modes. The modes have Bose–Einstein statistics, and the structure is frozen at every temperature. Anharmonicity, the long free paths of sound waves, any electrons' heat and a film's interfaces are left out.", "known_error": "It failed its check, and can read far too low. For 17 films of silicon nitride, silicon and carbon at room temperature, it gave a median 0.7 of the measured value, and 0.4 to 1.0 for eight in ten. It told them apart no better than one constant does. Hydrogenated silicon came out at a third of the measured value, and a bulk diamond-like carbon at under a tenth. Three carbon films read 0.8 to 1.5 at room temperature, and 0.4 to 0.9 at 100 K.", "cautions": ["Some of these results are doubtful; see the notes after them."], "at_300_k_w_per_m_k": 0.705, "along_x_y_and_z_at_300_k_w_per_m_k": [0.86, 0.639, 0.618], "by_temperature_w_per_m_k": {"100 K": 0.388, "150 K": 0.529, "200 K": 0.615, "250 K": 0.67, "300 K": 0.705, "400 K": 0.747, "500 K": 0.769, "600 K": 0.782}, "notes_on_the_results": {"cautions": ["In this cell, halving or doubling the Gaussian changes the value at 100 K by 13%."]}}, "notes_on_the_results": {"caution": ["Some or all of this glass's cells have partly unmixed, into domains about as wide as a cell. So the values can depend on the cell's size, and needn't be a uniform glass's."]}, "run_times": ["r²SCAN+rVV10 relaxation, perturbation theory and Allen–Feldman sums in our DFT code (105 atoms): 679 s on 16 vCPUs (AMD EPYC)."]}